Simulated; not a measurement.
{"formula": "Sr2BN2F", "space_group": "Pnma", "property": "point defect", "of": {"defect": "F vacancy"}, "method": {"name": "DD-RSH-CAM supercell at one k-point, with the atoms held where r²SCAN left them after a search in PBEsol, and corrected for its size", "program": "VASP 6.6.1, with our DFT code for the band gap and the permittivities, and pydefect 0.10.1 for the correction", "known_error": "Seven anion vacancies' levels were 0.2 eV from measured ones on average."}, "notes": ["Charges from +1 to −1 were calculated, in a supercell of 72 atoms whose images lie 9.9 Å apart. There, at one mean-value k-point, away from Γ, VASP relaxed six defect structures with PBEsol, and then, with r²SCAN, the best at each charge that the defect held. A relaxation stops, often at its first step in the second functional, once it is predicted to gain under 4 meV more in the first or 8 meV in the second, and that gain is counted. One that runs out of steps may have up to 50 meV left. The size correction (after Kumagai and Oba) uses a static permittivity of 9.4 to 10.4 by axis.", "In our tests on seven alkali halides, DD-RSH-CAM's gap was within 0.45 eV of the measured one in five, and 0.8 and 1.3 eV too wide in the two fluorides. So this gap may be too wide, and levels may lie nearer one edge or both than is given.", "The remaining notes are on the crystal's structure and ground state.", "The gap in r²SCAN is typically 20 to 30% too narrow, by our tests."], "values": {"host_band_gap_eV": 5.01, "stable_charges": [1, 0, -1], "transition_levels": [{"charges": "+1/0", "above_valence_band_eV": 3.18, "below_conduction_band_eV": 1.83}, {"charges": "0/-1", "above_valence_band_eV": 4.34, "below_conduction_band_eV": 0.67}]}, "structure": {"cell": {"a": 9.865, "b": 3.908, "c": 10.197}, "sites": [["Sr", "4c", 0.0262, 0.25, 0.1616], ["Sr", "4c", 0.1767, 0.25, 0.5201], ["B", "4c", 0.2289, 0.25, 0.8276], ["N", "4c", 0.1472, 0.25, 0.9337], ["N", "4c", 0.3173, 0.25, 0.7293], ["F", "4c", 0.4538, 0.25, 0.1005]], "relaxed_in": "r²SCAN", "starting_structure": "a measured one from the Crystallography Open Database"}, "ground_state": {"method": "r²SCAN", "program": "our DFT code", "energy_above_hull_meV_per_atom": 0, "magnetic_order": "none"}, "notes_on_the_results": {"notes": ["VASP then ran DD-RSH-CAM on three of the defect's structures and on the perfect cell, with the atoms held. Those are the states that were stable in r²SCAN or might become so, and the hybrid hasn't tested any other charge. The valence-band top is the perfect cell's highest level, moved by r²SCAN's step from its k-point to the true top, and the gap of 5.0 eV is DD-RSH-CAM's by our DFT code. DD-RSH-CAM's share of exact exchange falls from 100% at short range to 30% at long range, which is the inverse of the crystal's electronic permittivity, and is half way between at 0.4 Å.", "As the Fermi level rises through the gap, the defect's charge goes from +1 to 0, then −1. (+1/0) lies 3.18 eV above the valence-band top and 1.83 eV below the conduction-band bottom. (0/−1) lies 4.34 eV above the valence-band top and 0.67 eV below the conduction-band bottom.", "Counting from the valence-band top, the study from r²SCAN's energies, in HSE06's gap of 3.7 eV, has (+1/0) at 2.24 eV; (0/−1) at 3.56 eV. That puts (+1/0) 1.50 eV and (0/−1) 0.18 eV below HSE06's conduction-band bottom.", "At a charge of +1, its 4 nearest Sr (at first 2.48 to 2.53 Å away) move about 0.15 Å outwards, and its 2 nearest F (at first 2.97 Å away) move about 0.2 Å inwards. At a charge of 0, with one unpaired electron and 62% of the atoms' spin on four Sr, its 4 nearest Sr (at first 2.48 to 2.53 Å away) move about 0.05 Å outwards, and its 2 nearest F (at first 2.97 Å away) move by under 0.05 Å on average. At a charge of −1, its 4 nearest Sr (at first 2.48 to 2.53 Å away) move by under 0.05 Å on average, and its 2 nearest F (at first 2.97 Å away) move about 0.05 Å outwards."]}, "run_times": {"this_property": ["Our DFT code, r²SCAN DFPT permittivity and Born charges with their ground state (24 atoms, 24 k-points, further k-points of its own for the field's response): 21 s on 16 vCPUs (AMD EPYC).", "Our DFT code, RPA@r²SCAN dielectric matrix at one q-point with its ground state (24 atoms, 2 k-points, 1,640 empty bands, 150 eV screening cutoff): 60 s on 16 vCPUs (AMD EPYC).", "Our DFT code, DD-RSH-CAM single point (24 atoms, 12 k-points): 61 s on 16 vCPUs (AMD EPYC).", "Our DFT code, r²SCAN single point (24 atoms, 24 k-points): 14 s on 4 vCPUs (AMD EPYC).", "Our DFT code, HSE06 single point (24 atoms, 12 k-points): 58 s on 16 vCPUs (AMD EPYC).", "Our DFT code, r²SCAN single point with band energies (24 atoms, 48 k-points, bands at 4 k-points): 24 s on 4 vCPUs (AMD EPYC).", "Our DFT code, r²SCAN DFPT Γ-point phonons, permittivity and Born charges with their ground state (24 atoms, 24 k-points, further k-points of its own for the field's response): 51 s on 16 vCPUs (AMD EPYC).", "pydefect, finite-size charge corrections, 8 runs: 2 to 4 s each on 4 vCPUs, summing to 21 s.", "Its runs, timed or not, include those on the perfect crystal, and the semilocal search for the defect's structures."]}}